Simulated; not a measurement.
{"formula": "C18H16", "space_group": "P2_1/c", "property": "refractive index and optical absorption", "method": {"name": "r²SCAN+rVV10 by independent particles, moved to HSE06's gap, without excitons, local fields, phonons or spin–orbit coupling", "program": "dft", "known_error": "In our tests on three crystals of molecules or rare-gas atoms the refractive index was 6 to 9% too high, partly because their relaxed cells are denser than the measured ones."}, "notes": ["Local fields, which are strong in a molecule or a molecular ion, would lower the index most along its bonds, and can halve the birefringence.", "The onsets rest on HSE06's gap, which is too narrow in such crystals, and leave out excitons, which lower a real edge and so take back much of that error, or reverse it. In our two tests, that gap lay 0.3 and 0.4 eV above the measured edge of absorption.", "Coordinates of k are in the reciprocal axes of the conventional cell."], "caution": "The crystal's structure or ground state is in some doubt; see the notes after the results.", "structure": {"cell": {"a": 14.135, "b": 7.121, "c": 6.183, "beta": 95.5}, "sites": [["C", "4e", 0.0138, 0.0214, 0.1056], ["C", "4e", 0.104, 0.5276, 0.7138], ["C", "4e", 0.132, 0.0231, 0.4216], ["C", "4e", 0.2258, -0.0003, 0.5347], ["C", "4e", 0.2451, 0.0794, 0.7423], ["C", "4e", 0.3009, 0.5892, 0.9411], ["C", "4e", 0.3362, 0.0791, 0.8485], ["C", "4e", 0.3915, 0.5908, 0.0482], ["C", "4e", 0.4101, 0.504, 0.2499], ["H", "4e", 0.0345, 0.6018, 0.3029], ["H", "4e", 0.0815, 0.1008, 0.5097], ["H", "4e", 0.1523, 0.604, 0.6187], ["H", "4e", 0.1876, 0.1469, 0.817], ["H", "4e", 0.2888, 0.6554, 0.783], ["H", "4e", 0.3491, 0.1451, 1.0068], ["H", "4e", 0.4486, 0.6589, 0.9733], ["H", "4e", 0.4821, 0.5027, 0.3283]], "relaxed_in": "r²SCAN+rVV10", "starting_structure": "a measured one from the Crystallography Open Database"}, "values": {"refractive_index_at_long_wavelengths": 2.11, "electronic_permittivity": 4.76, "refractive_index_at_589_nm": 2.62, "refractive_index_at_589_nm_by_polarisation": {"along b": 1.66, "at 40° from a": 1.85, "at 45° from c": 4.36}, "birefringence_at_long_wavelengths": 1.284, "birefringence_at_589_nm": 2.699, "abbe_number": null, "onset_of_direct_absorption_at_1_per_μm_eV": 2.43, "onset_above_band_gap_eV": 0.11, "onset_of_direct_absorption_at_10_per_μm_eV": 2.47, "direct_absorption_at_589_nm_per_μm": 0, "efficiency_of_an_ideal_solar_cell_0.5_μm_thick_by_direct_absorption_percent": 10.0}, "ground_state": {"method": "r²SCAN+rVV10", "program": "dft", "energy_above_hull_meV_per_atom": 165, "magnetic_order": "none"}, "notes_on_the_results": {"notes": ["Every transition is moved up by 0.52 eV, which makes the least direct gap 2.34 eV, as in HSE06. The band gap in HSE06 is 2.32 eV, and without phonons nothing is absorbed between the two.", "The transition across r²SCAN+rVV10's least direct gap, at a point near k = (0.1, 0, 0.24), is forbidden or nearly so: its Kane energy 2|p|²/m is under 0.01 eV. The first transition at that point whose mean Kane energy is 1 eV or more lies 0.29 eV higher.", "Some polarisation reaches 1 per μm at 2.36 eV, but from 2.93 to 3.72 eV none does, and only at 3.75 eV do they all. The first polarisation lies along b and the last at 20° from c, 90° apart. In between, the strongest absorption falls back to 0.00 per μm, at 3.28 eV.", "Up to 9 eV, the mean ε₂, smoothed by 0.1 eV, has peaks of 22 at 2.6 eV, 1.5 at 4.2 eV, 3.9 at 5.9 eV and 1.7 at 6.7 eV.", "The mean index rises by 1.4321 from 656 to 486 nm, for an Abbe number of 1.1, which doesn't count, since the crystal absorbs at or near those wavelengths.", "The mean indices, the absorption, its onsets and the efficiency are from n and k averaged over the three principal polarisations, whose permittivities are the eigenvalues of the complex tensor. The electronic permittivity is the mean of those eigenvalues in the static limit, and so needn't be the mean index squared.", "Sunlight (AM1.5G) offers 8.7 mA/cm² above the band gap of 2.32 eV, of which a film 500 nm thick on a mirror, with no reflection at its front, absorbs 5.4. With only the radiative loss of a perfect absorber with that gap, a film's efficiency would be 10.0%.", "At photon energies where a polarisation has a negative ε₁ and an ε₂ under 0.05, it reflects light and hardly absorbs it, so its k counts as zero in the absorption, the onsets and the efficiency. That holds for a uniform film, and for these smeared lines, which have no far tails. Lines with tails could absorb much of that light, and so could a film of very fine grains, unless all three ε₁ are negative. Counting that k would raise the efficiency from 10.0 to 14.0%. Part of the solar current comes from photon energies at which a polarisation has a negative ε₁, and a flat face would reflect over 90% of its light. Leaving those k out would lower the efficiency from 10.0 to 8.6%.", "The remaining notes are on the crystal's structure and ground state.", "In our tests on crystals of molecules, so narrow a gap in r²SCAN+rVV10 was typically 25 to 40% narrower than HSE06's, which may itself be too narrow."]}, "run_times": {"this_property": ["HSE06 single point with band energies (68 atoms, 18 k-points, bands at 8 k-points): 40 s on 32 vCPUs (Intel Xeon).", "r²SCAN+rVV10 single point with independent-particle optics (68 atoms, 32 k-points, 16-point k-mesh for the optics, 244 bands, k·p interpolation between the k-points): 81 s on 16 vCPUs (Intel Xeon).", "r²SCAN+rVV10 single point with independent-particle optics (68 atoms, 32 k-points, 1 k-point for the optics, 87 empty bands): 30 s on 16 vCPUs (Intel Xeon).", "Together these used 51 vCPU-minutes."]}}